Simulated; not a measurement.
{"material": "amorphous P₀.₉Nb₀.₁O₂.₅ on monolayer MoSe₂", "family": "amorphous insulators on monolayer channels", "design": {"channel": "MoSe2", "host": "P", "guest": "Nb", "share": 0.1, "nitrogen": 0}, "what": "one periodic stack of amorphous P₀.₉Nb₀.₁O₂.₅ and monolayer MoSe₂, with two interfaces", "formula": "Mo12Nb4H8O99P34Se24", "method": "A stack is periodic, with one perfect trigonal prismatic sheet of 12 formula units between the two faces of a film of the insulator. The film was melted and quenched alone by the learned potential PET-MAD, with every mass set to 25 u, and four hydrogens on each face, which extra anions balance (two H₂O in an oxide). Restraints kept it within 21 Å, the anions apart, and each hydrogen on an anion near its face. That potential, with D3's dispersion, laid the sheet on the film and set the stack's height. Then r²SCAN+rVV10 relaxed its atoms for up to about eight steps at Γ, and r²SCAN at one other k-point lined up the sheet and the film's middle by the potentials at their atoms. The insulator's edges are medians over 6 cells of the glass alone, which PET-MAD quenched and r²SCAN relaxed. They are from PBE0 with 1/ε∞ of exact exchange, in one snapshot of PET-MAD's zero-point and 300 K vibrations. The sheet is cut from the 2H crystal, as r²SCAN+rVV10 relaxes that. Its edges are the free sheet's in HSE06, each moved as spin–orbit coupling moves r²SCAN's. The code is our DFT code, but for the crystal, the spin–orbit shifts and the glass's ε∞, which are VASP's.", "check_against_measurements": {"summary": "This method failed its check, against 20 barriers for holes by photoemission on MoS₂ and WS₂ of one or more layers. A change of insulator was 1.31 eV off (root mean square), where 0.5 was allowed and predicting no change gives 1.28. The values were 1.0 eV off, and the worst, one each of TiO₂ and ZnO, 2.5 eV. Three changes of channel on silica were 0.95 eV off, against 0.57. Six conduction edges by internal photoemission were from 0.4 eV too low to 1.4 eV too high. These figures are from before hydrogen was tethered to the anions in the melt. The channel's gap, which the barrier for electrons subtracts, is unchecked, as are the density, the permittivity and the bonds.", "properties": {}}, "caveats": ["The barriers rest on the dipoles of the film's faces, which the potential and the assumed amount of hydrogen set, and the standard errors leave that out. The potential feels no long-range field, and nothing keeps a film unpolarised. So a stack's barriers are for the film's middle, between faces whose own can differ by 2 eV. An insulator that is grown on a sheet may meet it quite differently, and its screening of the sheet's gap isn't included.", "A stack has a gap if r²SCAN gives it over 0.3 eV at its one k-point. The others are averaged in, and the mean is unsound if they are the majority.", "By our own rule, a cell is partly crystallised if its cations' strongest Bragg peak is over half a perfect crystal's. Glassy ones have 0.15 to 0.4 of it, and some lie between.", "The hybrid's gaps of these glasses can miss those of real films by about 2 eV either way. Silica's is 9.9 eV against a measured 8.9 (Afanas'ev and Stesmans, 2000).", "The quick quench leaves defects in some films, such as molecules of water, or silicon with under four anions."], "this_stack": {"electron_barrier_ev": null, "hole_barrier_ev": null, "r2scan_gap_at_one_k_point_ev": 0.08}, "mean_of_all_stacks": {"electron_barrier_ev": null, "hole_barrier_ev": null, "percent_with_a_gap": 6.25}, "partly_crystallised": false, "strongest_bragg_peak_of_the_cations": 0.207, "closest_pair_across_without_hydrogen": {"atoms": "Se–O", "angstrom": 2.73}, "hydrogens_on_no_anion": 0, "oxygens_with_two_or_more_hydrogens": 0, "quench_ps": 15.6, "structure_from_learned_potential": {"lattice_angstrom": [[11.46, 0.0, 0.0], [-5.73, 9.924, 0.0], [0.0, 0.0, 28.451]], "sites_fractional": [["Mo", 0.1489, 0.644, 0.0649], ["Se", 0.8148, 0.3129, 0.0057], ["Se", 0.8174, 0.312, 0.1221], ["Mo", 0.3162, 0.9773, 0.0656], ["Se", 0.9821, 0.6445, 0.0073], ["Se", 0.9837, 0.6448, 0.124], ["Mo", 0.1495, 0.1429, 0.0642], ["Se", 0.8166, 0.8105, 0.007], ["Se", 0.8153, 0.8117, 0.1236], ["Mo", 0.3149, 0.4758, 0.0629], ["Se", 0.9825, 0.1427, 0.0057], ["Se", 0.9837, 0.1456, 0.1216], ["Mo", 0.4822, 0.8108, 0.0648], ["Se", 0.1487, 0.479, 0.0051], ["Se", 0.148, 0.4741, 0.1204], ["Mo", 0.4831, 0.3108, 0.0649], ["Se", 0.1497, 0.9752, 0.0071], ["Se", 0.1495, 0.9784, 0.1235], ["Mo", 0.6494, 0.6447, 0.0653], ["Se", 0.3162, 0.309, 0.0061], ["Se", 0.3156, 0.3111, 0.1223], ["Mo", 0.8163, 0.9776, 0.0647], ["Se", 0.4844, 0.6457, 0.0059], ["Se", 0.4793, 0.6415, 0.1213], ["Mo", 0.6499, 0.1455, 0.0645], ["Se", 0.3156, 0.8113, 0.0068], ["Se", 0.3159, 0.8097, 0.1236], ["Mo", 0.8163, 0.4789, 0.0651], ["Se", 0.482, 0.1436, 0.0069], ["Se", 0.4841, 0.145, 0.1234], ["Mo", 0.9828, 0.8107, 0.0655], ["Se", 0.6496, 0.4789, 0.0072], ["Se", 0.6493, 0.4784, 0.1235], ["Mo", 0.9817, 0.3103, 0.063], ["Se", 0.6495, 0.9779, 0.0065], ["Se", 0.6494, 0.9781, 0.1224], ["O", 0.3002, 0.8694, 0.6911], ["O", 0.5668, 0.2837, 0.3385], ["P", 0.1436, 0.0025, 0.5719], ["Nb", 0.4428, 0.5737, 0.6632], ["O", 0.0532, 0.8494, 0.5543], ["O", 0.2978, 0.2959, 0.477], ["O", 0.5902, 0.9245, 0.4052], ["O", 0.8101, 0.7012, 0.5792], ["O", 0.4719, 0.2361, 0.5114], ["P", 0.0376, 0.392, 0.306], ["O", 0.7832, 0.6733, 0.7292], ["O", 0.4297, 0.3962, 0.6455], ["O", 0.5618, 0.596, 0.2535], ["O", 0.0302, 0.4607, 0.8929], ["P", 0.4713, 0.3454, 0.6029], ["O", 0.9778, 0.4953, 0.8116], ["O", 0.3383, 0.5611, 0.6061], ["P", 0.6432, 0.806, 0.3905], ["O", 0.6192, 0.425, 0.7429], ["O", 0.0002, 0.0786, 0.8376], ["O", 0.9516, 0.4301, 0.4666], ["O", 0.0687, 0.7192, 0.8988], ["O", 0.2519, 0.9884, 0.5999], ["O", 0.8675, 0.2027, 0.2152], ["O", 0.947, 0.2724, 0.8377], ["P", 0.9259, 0.1417, 0.2507], ["O", 0.2612, 0.196, 0.7715], ["O", 0.1506, 0.4095, 0.4404], ["O", 0.7474, 0.8763, 0.3547], ["P", 0.6486, 0.6185, 0.5761], ["O", 0.2352, 0.6976, 0.6286], ["P", 0.1385, 0.7098, 0.4032], ["P", 0.0547, 0.4318, 0.8411], ["O", 0.3827, 0.6647, 0.2413], ["O", 0.1883, 0.4991, 0.2917], ["O", 0.3593, 0.3111, 0.5652], ["O", 0.5911, 0.633, 0.5328], ["O", 0.262, 0.4143, 0.2227], ["O", 0.9444, 0.6939, 0.8227], ["O", 0.5392, 0.2603, 0.428], ["O", 0.9987, 0.5982, 0.3838], ["O", 0.8134, 0.6352, 0.8992], ["P", 0.5156, 0.3573, 0.8769], ["O", 0.6057, 0.6532, 0.6236], ["P", 0.606, 0.275, 0.4794], ["O", 0.1481, 0.2286, 0.3792], ["P", 0.0716, 0.0259, 0.8708], ["P", 0.9097, 0.7467, 0.5349], ["P", 0.0863, 0.3006, 0.3988], ["O", 0.1509, 0.5546, 0.2082], ["O", 0.6009, 0.7853, 0.1946], ["O", 0.2841, 0.0602, 0.3286], ["P", 0.0821, 0.9575, 0.7082], ["O", 0.6344, 0.6039, 0.801], ["O", 0.8585, 0.5699, 0.663], ["O", 0.0494, 0.3798, 0.36], ["P", 0.3359, 0.2363, 0.5139], ["O", 0.9686, 0.874, 0.8802], ["P", 0.1143, 0.4045, 0.6853], ["O", 0.1717, 0.8517, 0.3754], ["O", 0.4977, 0.4819, 0.875], ["O", 0.6159, 0.0346, 0.235], ["O", 0.2106, 0.0442, 0.6827], ["P", 0.034, 0.6461, 0.7947], ["P", 0.2869, 0.1144, 0.2752], ["O", 0.1851, 0.0211, 0.84], ["O", 0.1577, 0.9962, 0.2524], ["P", 0.95, 0.7212, 0.8794], ["O", 0.4366, 0.743, 0.6768], ["O", 0.0414, 0.4349, 0.7203], ["O", 0.6457, 0.1757, 0.4902], ["P", 0.3581, 0.8073, 0.6572], ["O", 0.6594, 0.207, 0.7791], ["O", 0.2972, 0.2468, 0.2744], ["O", 0.3637, 0.0499, 0.7853], ["O", 0.4075, 0.2506, 0.9099], ["P", 0.5425, 0.7065, 0.2387], ["O", 0.1888, 0.4678, 0.8256], ["Nb", 0.3783, 0.0504, 0.6529], ["O", 0.0266, 0.2553, 0.2848], ["O", 0.1782, 0.7353, 0.7946], ["O", 0.8038, 0.0478, 0.2844], ["O", 0.6505, 0.3884, 0.8989], ["O", 0.0141, 0.2836, 0.5178], ["P", 0.9452, 0.1293, 0.7114], ["O", 0.5403, 0.5834, 0.7192], ["P", 0.2425, 0.5333, 0.2384], ["O", 0.0617, 0.2448, 0.6815], ["P", 0.2403, 0.0658, 0.7885], ["O", 0.4503, 0.9361, 0.6277], ["O", 0.2247, 0.0836, 0.5264], ["O", 0.5198, 0.6763, 0.3877], ["O", 0.9817, 0.0095, 0.7057], ["P", 0.8979, 0.1291, 0.8135], ["O", 0.8651, 0.8252, 0.5032], ["O", 0.4792, 0.1547, 0.702], ["P", 0.2047, 0.5618, 0.5987], ["O", 0.5028, 0.2994, 0.8276], ["O", 0.9289, 0.4131, 0.291], ["O", 0.9473, 0.2254, 0.4286], ["P", 0.896, 0.6555, 0.7038], ["O", 0.4077, 0.1125, 0.2502], ["O", 0.5884, 0.8239, 0.2797], ["P", 0.0113, 0.3362, 0.4718], ["O", 0.4219, 0.9931, 0.3783], ["O", 0.2682, 0.466, 0.6927], ["O", 0.5943, 0.012, 0.322], ["O", 0.1122, 0.9424, 0.7607], ["O", 0.4819, 0.2224, 0.614], ["O", 0.9886, 0.0712, 0.2285], ["O", 0.0681, 0.054, 0.5968], ["Nb", 0.8905, 0.5515, 0.4442], ["P", 0.5683, 0.0188, 0.3752], ["P", 0.6462, 0.9764, 0.2762], ["O", 0.8271, 0.6801, 0.4323], ["O", 0.7069, 0.4245, 0.4838], ["O", 0.9099, 0.6283, 0.515], ["P", 0.2934, 0.9315, 0.3417], ["O", 0.0031, 0.8109, 0.6893], ["O", 0.1347, 0.1111, 0.912], ["O", 0.3153, 0.866, 0.3014], ["O", 0.7197, 0.8225, 0.4409], ["O", 0.1528, 0.5635, 0.5529], ["P", 0.8575, 0.8247, 0.4442], ["Nb", 0.5301, 0.2324, 0.7666], ["O", 0.0829, 0.717, 0.4525], ["O", 0.2568, 0.6948, 0.3981], ["O", 0.9798, 0.9385, 0.4264], ["O", 0.7684, 0.4152, 0.3957], ["P", 0.6337, 0.2941, 0.3828], ["O", 0.8069, 0.0803, 0.6981], ["O", 0.0999, 0.4433, 0.6328], ["O", 0.9864, 0.1768, 0.7638], ["O", 0.6653, 0.1666, 0.3884], ["O", 0.9655, 0.6205, 0.744], ["P", 0.6384, 0.5656, 0.7523], ["O", 0.611, 0.4612, 0.5852], ["H", 0.4087, 0.0287, 0.2545], ["H", 0.2867, 0.3615, 0.2452], ["H", 0.7679, 0.1615, 0.2194], ["H", 0.0872, 0.0207, 0.2457], ["H", 0.5458, 0.5408, 0.8472], ["H", 0.0515, 0.5553, 0.8979], ["H", 0.3095, 0.2138, 0.9056], ["H", 0.7232, 0.4899, 0.8986]]}, "structure_after_r2scan": {"lattice_angstrom": [[11.46, 0.0, 0.0], [-5.73, 9.924, 0.0], [0.0, 0.0, 28.451]], "sites_fractional": [["Mo", 0.0973, 0.586, 0.0663], ["Se", 0.7612, 0.2538, 0.0072], ["Se", 0.7632, 0.2527, 0.1239], ["Mo", 0.2588, 0.9169, 0.067], ["Se", 0.9288, 0.584, 0.0081], ["Se", 0.9296, 0.5834, 0.1256], ["Mo", 0.0977, 0.0869, 0.066], ["Se", 0.7618, 0.7514, 0.0084], ["Se", 0.7631, 0.7538, 0.126], ["Mo", 0.2577, 0.4171, 0.0659], ["Se", 0.9279, 0.0813, 0.0071], ["Se", 0.929, 0.0845, 0.1238], ["Mo", 0.4276, 0.7487, 0.0671], ["Se", 0.0939, 0.4177, 0.0067], ["Se", 0.091, 0.4142, 0.1234], ["Mo", 0.4289, 0.249, 0.0674], ["Se", 0.0937, 0.917, 0.0082], ["Se", 0.0932, 0.918, 0.1252], ["Mo", 0.5972, 0.5883, 0.0677], ["Se", 0.2647, 0.2531, 0.0086], ["Se", 0.262, 0.2521, 0.1252], ["Mo", 0.7588, 0.9175, 0.0664], ["Se", 0.429, 0.5845, 0.0083], ["Se", 0.4258, 0.5818, 0.1251], ["Mo", 0.597, 0.0874, 0.0658], ["Se", 0.2629, 0.7524, 0.0082], ["Se", 0.2611, 0.7506, 0.1259], ["Mo", 0.7596, 0.4196, 0.0667], ["Se", 0.427, 0.0834, 0.0083], ["Se", 0.429, 0.0826, 0.1254], ["Mo", 0.9278, 0.7482, 0.0668], ["Se", 0.5935, 0.4197, 0.0094], ["Se", 0.5944, 0.4185, 0.1261], ["Mo", 0.9275, 0.2476, 0.0646], ["Se", 0.5929, 0.9169, 0.008], ["Se", 0.5937, 0.919, 0.1248], ["O", 0.3234, 0.8951, 0.687], ["O", 0.5574, 0.2777, 0.3391], ["P", 0.1599, 0.0181, 0.5723], ["Nb", 0.4783, 0.61, 0.664], ["O", 0.0775, 0.8687, 0.5503], ["O", 0.3058, 0.331, 0.4815], ["O", 0.5861, 0.9273, 0.4073], ["O", 0.836, 0.7292, 0.5764], ["O", 0.4743, 0.2572, 0.5123], ["P", 0.0015, 0.3535, 0.3104], ["O", 0.8176, 0.7033, 0.7357], ["O", 0.4609, 0.4304, 0.647], ["O", 0.5194, 0.5714, 0.2654], ["O", 0.1045, 0.5172, 0.8867], ["P", 0.4938, 0.3778, 0.6029], ["O", 0.0171, 0.5274, 0.8073], ["O", 0.3819, 0.5963, 0.6045], ["P", 0.6281, 0.8016, 0.3983], ["O", 0.6458, 0.4536, 0.7437], ["O", 0.0642, 0.1328, 0.8356], ["O", 0.9387, 0.4336, 0.4663], ["O", 0.0921, 0.7539, 0.8975], ["O", 0.2795, 0.0139, 0.5958], ["O", 0.8623, 0.1831, 0.2181], ["O", 0.9966, 0.3147, 0.8383], ["P", 0.9097, 0.1111, 0.2533], ["O", 0.3136, 0.2232, 0.7683], ["O", 0.1425, 0.4219, 0.4431], ["O", 0.7115, 0.8437, 0.3556], ["P", 0.6748, 0.6519, 0.5751], ["O", 0.2704, 0.7268, 0.6242], ["P", 0.1308, 0.7062, 0.3958], ["P", 0.1059, 0.4736, 0.835], ["O", 0.34, 0.6322, 0.2442], ["O", 0.1481, 0.4616, 0.2934], ["O", 0.373, 0.3388, 0.5686], ["O", 0.615, 0.6731, 0.5337], ["O", 0.2231, 0.3826, 0.2235], ["O", 0.965, 0.7117, 0.8209], ["O", 0.5342, 0.2651, 0.4289], ["O", 0.9865, 0.5977, 0.3789], ["O", 0.8372, 0.6776, 0.8967], ["P", 0.5471, 0.3767, 0.8771], ["O", 0.6404, 0.6858, 0.6246], ["P", 0.6066, 0.2931, 0.4796], ["O", 0.1518, 0.2384, 0.3873], ["P", 0.1143, 0.0565, 0.8678], ["P", 0.9322, 0.7685, 0.5311], ["P", 0.0796, 0.3019, 0.4051], ["O", 0.1092, 0.521, 0.2105], ["O", 0.5627, 0.7462, 0.1997], ["O", 0.2854, 0.0596, 0.3246], ["P", 0.1155, 0.9901, 0.7066], ["O", 0.6548, 0.6265, 0.8033], ["O", 0.8774, 0.6001, 0.6653], ["O", 0.0213, 0.3578, 0.3649], ["P", 0.3431, 0.2656, 0.5164], ["O", 0.9973, 0.9072, 0.8696], ["P", 0.1464, 0.4395, 0.6799], ["O", 0.1669, 0.8487, 0.3689], ["O", 0.5036, 0.4839, 0.8726], ["O", 0.5952, 0.022, 0.2363], ["O", 0.2419, 0.0735, 0.6794], ["P", 0.0673, 0.6797, 0.794], ["P", 0.2959, 0.1214, 0.272], ["O", 0.2279, 0.0503, 0.8373], ["O", 0.1781, 0.0042, 0.2443], ["P", 0.9743, 0.754, 0.8766], ["O", 0.4688, 0.778, 0.6752], ["O", 0.0664, 0.4714, 0.7112], ["O", 0.6509, 0.199, 0.4932], ["P", 0.3877, 0.8379, 0.6542], ["O", 0.6999, 0.2412, 0.7731], ["O", 0.2911, 0.2466, 0.275], ["O", 0.4034, 0.0688, 0.7829], ["O", 0.45, 0.2681, 0.9121], ["P", 0.4999, 0.677, 0.245], ["O", 0.2306, 0.5019, 0.8124], ["Nb", 0.4082, 0.0813, 0.6495], ["O", 0.9893, 0.2115, 0.2948], ["O", 0.21, 0.7732, 0.7993], ["O", 0.7764, 0.996, 0.2772], ["O", 0.6876, 0.4312, 0.898], ["O", 0.0172, 0.3155, 0.5247], ["P", 0.9846, 0.1692, 0.7118], ["O", 0.5771, 0.6196, 0.7196], ["P", 0.2016, 0.4993, 0.24], ["O", 0.0969, 0.2802, 0.6792], ["P", 0.2836, 0.09, 0.7859], ["O", 0.4822, 0.969, 0.626], ["O", 0.227, 0.114, 0.5282], ["O", 0.5061, 0.6738, 0.4075], ["O", 0.0231, 0.0508, 0.7083], ["P", 0.9517, 0.1721, 0.814], ["O", 0.8947, 0.8518, 0.4989], ["O", 0.5076, 0.1814, 0.6996], ["P", 0.2486, 0.5945, 0.5937], ["O", 0.541, 0.3134, 0.8291], ["O", 0.8873, 0.3656, 0.2954], ["O", 0.9475, 0.2244, 0.4386], ["P", 0.9252, 0.6895, 0.7052], ["O", 0.4284, 0.1414, 0.2494], ["O", 0.5402, 0.8027, 0.2827], ["P", 0.0081, 0.3499, 0.4764], ["O", 0.4171, 0.989, 0.3763], ["O", 0.2992, 0.5041, 0.691], ["O", 0.6043, 0.0145, 0.3236], ["O", 0.1519, 0.9717, 0.7581], ["O", 0.5065, 0.2551, 0.6127], ["O", 0.9874, 0.0567, 0.2313], ["O", 0.0767, 0.0503, 0.6022], ["Nb", 0.8866, 0.5585, 0.4411], ["P", 0.5653, 0.0193, 0.3751], ["P", 0.6222, 0.955, 0.2755], ["O", 0.8251, 0.6901, 0.4312], ["O", 0.7037, 0.4443, 0.4815], ["O", 0.9225, 0.6446, 0.5121], ["P", 0.294, 0.9308, 0.3372], ["O", 0.025, 0.8446, 0.6882], ["O", 0.1745, 0.1231, 0.9124], ["O", 0.323, 0.8692, 0.2975], ["O", 0.731, 0.8448, 0.4433], ["O", 0.2057, 0.5981, 0.5465], ["P", 0.8648, 0.8387, 0.4407], ["Nb", 0.564, 0.259, 0.7648], ["O", 0.0833, 0.717, 0.4463], ["O", 0.2438, 0.6839, 0.3883], ["O", 0.9807, 0.9448, 0.4167], ["O", 0.7615, 0.4158, 0.3947], ["P", 0.6265, 0.2931, 0.3832], ["O", 0.8444, 0.1161, 0.7003], ["O", 0.1405, 0.472, 0.6259], ["O", 0.033, 0.2247, 0.763], ["O", 0.6579, 0.1662, 0.3906], ["O", 0.0134, 0.6665, 0.7416], ["P", 0.667, 0.5941, 0.7545], ["O", 0.6299, 0.4919, 0.5822], ["H", 0.4491, 0.0687, 0.2503], ["H", 0.2579, 0.3357, 0.2457], ["H", 0.7672, 0.1581, 0.2227], ["H", 0.0983, 0.0174, 0.2416], ["H", 0.5505, 0.548, 0.8461], ["H", 0.1104, 0.6056, 0.8918], ["H", 0.3511, 0.2263, 0.9092], ["H", 0.7521, 0.5357, 0.8976]]}, "definitions": "The barrier for holes is the channel's valence edge less the insulator's, and that for electrons is the insulator's conduction edge less the channel's. By our own rule, the glass's valence edge passes over one filled level for every 20 anions, which in oxides usually puts it 0.2 to 0.7 eV under the highest, and with nitrogen can put it further. Its conduction edge passes over up to as many empty levels that are spread over fewer than ten atoms.", "notes_on_the_results": {"why_null": "Most of this design's stacks have no gap, so charge can cross their interfaces and pin the line-up. The mean barriers are left null, as are those of each stack with no gap."}, "run_times": ["r²SCAN and HSE06 on the channel in our DFT code, 2 runs (3 to 12 atoms): 10 to 58 s each on 16 vCPUs (AMD EPYC).", "melt, quench and vibrations of the glass with PET-MAD, 6 runs (105 atoms): 2,076 to 3,043 s each on 4 vCPUs (AMD EPYC).", "r²SCAN relaxation of the glass in our DFT code, 6 runs (105 atoms): 503 to 1,063 s each on 16 vCPUs (AMD EPYC, Intel Xeon).", "levels of the glass in our DFT code, once with HSE06 and twice with dielectric-dependent PBE0, 6 runs (105 atoms): 266 to 417 s each on 16 vCPUs (AMD EPYC, Intel Xeon).", "melt and quench of the film with PET-MAD, 16 runs (145 atoms): 1,840 to 4,997 s each on 4 vCPUs (AMD EPYC).", "relaxation of the sheet on the film with PET-MAD and D3, 16 runs (181 atoms): 551 to 871 s each on 4 vCPUs (AMD EPYC).", "r²SCAN+rVV10 relaxation of the stack in our DFT code, 16 runs (181 atoms): 89 to 230 s each on 16 vCPUs (AMD EPYC, Intel Xeon)."]}